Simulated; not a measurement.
{"formula": "C32H24Br4N8O10Zn", "space_group": "P-1", "property": "band gap", "method": {"name": "HSE06, without phonons or spin–orbit coupling, but for the values that name the coupling", "program": "dft", "known_error": "In our tests on 150 semiconductors to which it gave 1 to 4 eV, HSE06 missed the measured gap by 0.3 eV on average, and was up to about 1 eV too narrow in ionic ones."}, "notes": ["Coordinates of k are in the reciprocal axes of the conventional cell."], "structure": {"cell": {"a": 7.924, "b": 10.64, "c": 11.462, "alpha": 62.13, "beta": 77, "gamma": 83.96}, "sites": [["Zn", "1a", 0, 0, 0], ["C", "2i", 0.0091, 0.9624, 0.3971], ["C", "2i", 0.014, 0.5666, 0.6845], ["C", "2i", 0.0195, 0.9224, 0.285], ["C", "2i", 0.0986, 0.6738, 0.6869], ["C", "2i", 0.1063, 0.49, 0.6198], ["C", "2i", 0.1404, 0.0649, 0.5038], ["C", "2i", 0.1504, 0.0262, 0.4018], ["C", "2i", 0.1524, 0.2777, 0.9497], ["C", "2i", 0.1671, 0.4575, 0.2522], ["C", "2i", 0.2698, 0.7018, 0.6218], ["C", "2i", 0.2784, 0.527, 0.5581], ["C", "2i", 0.2797, 0.3755, 0.9147], ["C", "2i", 0.3281, 0.1664, 0.8369], ["C", "2i", 0.4223, 0.5399, 0.1906], ["C", "2i", 0.4396, 0.3648, 0.8385], ["C", "2i", 0.4637, 0.259, 0.7967], ["O", "2i", 0.0421, 0.9868, 0.815], ["O", "2i", 0.0888, 0.8064, 0.3012], ["O", "2i", 0.2146, 0.8675, 0.0493], ["O", "2i", 0.261, 0.5567, 0.253], ["O", "2i", 0.2809, 0.7112, 0.915], ["N", "2i", 0.1762, 0.1737, 0.9131], ["N", "2i", 0.2618, 0.3865, 0.1948], ["N", "2i", 0.36, 0.6312, 0.5574], ["N", "2i", 0.4267, 0.4384, 0.1564], ["H", "2i", 0.0308, 0.7336, 0.738], ["H", "2i", 0.0469, 0.4033, 0.6188], ["H", "2i", 0.0274, 0.2811, 0.0104], ["H", "2i", 0.1783, 0.8192, 0.1485], ["H", "2i", 0.2433, 0.7973, 0.0153], ["H", "2i", 0.2557, 0.7929, 0.8353], ["H", "2i", 0.2556, 0.4563, 0.9484], ["H", "2i", 0.3388, 0.7854, 0.6208], ["H", "2i", 0.3551, 0.4685, 0.5082], ["H", "2i", 0.3402, 0.0817, 0.8083], ["H", "2i", 0.3882, 0.6683, 0.8868], ["H", "2i", 0.4154, 0.7525, 0.2642], ["Br", "2i", 0.3226, 0.1608, 0.5111], ["Br", "2i", 0.3529, 0.0552, 0.2683]], "relaxed_in": "r²SCAN+rVV10", "starting_structure": "a measured one from the Crystallography Open Database"}, "values": {"band_gap_eV": 3.26, "gap_type": "direct", "valence_top_at": "zone-boundary point k = (0.5, 0, 0)", "conduction_bottom_at": "zone-boundary point k = (0.5, 0, 0)", "least_direct_gap_eV": 3.26, "band_gap_with_spin_orbit_eV": 3.25}, "ground_state": {"method": "r²SCAN+rVV10", "program": "dft", "energy_above_hull_meV_per_atom": 301, "band_gap_eV": 2.47, "magnetic_order": "none"}, "notes_on_the_results": {"notes": ["The valence bands are as high at the zone-boundary point k = (0.5, 0.5, 0.5), to within 0.01 eV.", "The gap with spin–orbit coupling is HSE06's, less the 0.01 eV that the coupling takes from the gap in r²SCAN on this structure.", "The remaining notes are on the crystal's structure and ground state.", "Its volume ends 6% smaller than in the measured structure from which it began. The calculation leaves out thermal and zero-point expansion."]}, "run_times": {"this_property": ["HSE06 single point with band energies (79 atoms, 12 k-points, bands at 7 k-points): 63 s on 32 vCPUs (AMD EPYC).", "r²SCAN single point, 2 runs (79 atoms): 13 s (12 k-points) and 40 s (60 k-points) on 16 vCPUs (AMD EPYC).", "r²SCAN single point with band energies, 2 runs (79 atoms, 12 k-points): 33 s (bands at 65 k-points) and 39 s (bands at 60 k-points) on 16 vCPUs (AMD EPYC).", "r²SCAN+SOC single point with band energies (79 atoms, 12 k-points, with a search for the band edges over many further k-points): 45 s on 16 vCPUs (AMD EPYC).", "Together these used 79 vCPU-minutes.", "Of these, the runs added for a study of the band edges with spin–orbit coupling (methods run: r²SCAN, r²SCAN+SOC) used 45 vCPU-minutes.", "A calculation may also rest on runs that weren't added for it."]}}